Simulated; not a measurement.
{"formula": "C15H14N2O2", "space_group": "P-1", "property": "relaxed structure and formation energy", "method": {"name": "r²SCAN+rVV10", "program": "dft", "known_error": "On molecular and organic crystals with hydrogen in our tests, none with a Hubbard U, it put 14 formation energies 0.1 eV per atom below their measured enthalpies, and made volumes 5% too small, on average. Its competing phases and elements may have used any of our builds. Put on one zero, their energies agreed within 0.13 meV per atom in nine of ten, but about one magnetic run in fifty ended in another state."}, "notes": ["The hull is built from a list of measured and predicted phases of these elements, in the same method. Most of those were relaxed by a learned potential and then loosely by DFT, which in a few left the potential's cell as it was.", "The formation energy leaves out zero-point energy, which matters with so much hydrogen, and in our tests those of compounds rich in N–H bonds lay 0.06 to 0.19 eV per atom below their measured enthalpies.", "The cohesive energy is relative to free atoms, and not to free molecules.", "An organic compound can lie far above the hull and still keep, since its bonds change only over high barriers.", "The groups are judged by their atoms' distances, and leave out bonds to metals.", "A label such as C1 counts that element's sites, in the structure's order.", "The formation energy is relative to graphite, H₂ molecules, O₂ molecules and N₂ molecules.", "Our list of phases has no other structure of this formula, so none was compared.", "In a crystal of molecules, the gap in r²SCAN+rVV10 was typically 35 to 45% narrower than by G₀W₀ in our tests."], "values": {"formation_energy_eV_per_atom": -0.097, "energy_above_hull_meV_per_atom": 228, "cohesive_energy_eV_per_atom": 5.06, "band_gap_eV": 3.58, "gap_is_direct": false, "least_direct_gap_eV": 3.62, "density_g_per_cm3": 1.38, "volume_Å3_per_atom": 9.25, "magnetic_order": "none", "covalent_groups_of_non_metals_per_formula_unit": {"C15H14N2O2": 1}, "dimensions_of_bonding": 0, "is_polar": false, "nearest_neighbours_Å": {"H–O": 0.99, "H–N": 1.03, "C–H": 1.08, "C–O": 1.23, "C–N": 1.35, "C–C": 1.38, "O–N": 1.44}, "neighbours": {"C1, C2, C3, C4, C7, C8, C9, C12 and C13": "1 H at 1.08 Å and 2 C at 1.38 to 1.40 Å (C–C–C 117 to 122°)", "C5 and C10": "2 C at 1.38 to 1.40 Å and 1 N at 1.40 to 1.44 Å", "C6": "3 C (1 at 1.38, 1 at 1.40 and 1 at 1.51 Å)", "C11": "1 N at 1.49 Å and 3 C (1 at 1.51, 1 at 1.52 and 1 at 1.55 Å)", "C14": "3 H at 1.09 Å and 1 C at 1.52 Å", "C15": "1 O at 1.23 Å, 1 N at 1.35 Å (O–C–N 127°) and 1 C at 1.55 Å", "H1, H2, H3, H4, H5, H6, H7, H9, H11, H12, H13 and H14": "1 C at 1.08 to 1.09 Å", "H8": "1 N at 1.03 Å, facing 1 O at 1.81 Å (N–H···O 169°)", "H10": "1 O at 0.99 Å, facing 1 N at 1.87 Å (O–H···N 155°)", "O1": "1 H at 0.99 Å and 1 N at 1.44 Å", "O2": "1 C at 1.23 Å", "N1": "1 H at 1.03 Å and 2 C at 1.35 and 1.40 Å (C–N–C 112°)", "N2": "1 O at 1.44 Å and 2 C at 1.44 and 1.49 Å"}, "lowest_mixture_of_other_formulas": [{"formula": "NH3·H2O", "space_group": "Pbca", "share_of_atoms": 0.424, "formation_energy_eV_per_atom": -0.675}, {"formula": "C", "share_of_atoms": 0.424}, {"formula": "CH4", "space_group": "I-43m", "share_of_atoms": 0.151, "formation_energy_eV_per_atom": -0.258, "structure_is_from": "the Materials Project"}], "energy_above_that_mixture_meV_per_atom": 228}, "structure": {"cell": {"a": 7.698, "b": 8.376, "c": 10.456, "alpha": 70.55, "beta": 83.23, "gamma": 73.96}, "sites": [["C", "2i", 0.0258, 0.2154, 0.3583], ["C", "2i", 0.0422, 0.2951, 0.0726], ["C", "2i", 0.0453, 0.2008, 0.7492], ["C", "2i", 0.11, 0.3445, 0.6733], ["C", "2i", 0.1188, 0.6624, 0.8575], ["C", "2i", 0.1284, 0.6994, 0.7169], ["C", "2i", 0.1537, 0.0616, 0.8445], ["C", "2i", 0.1898, 0.172, 0.2895], ["C", "2i", 0.197, 0.212, 0.1491], ["C", "2i", 0.2856, 0.3478, 0.6911], ["C", "2i", 0.3225, 0.6367, 0.675], ["C", "2i", 0.3286, 0.0653, 0.8619], ["C", "2i", 0.3962, 0.207, 0.7846], ["C", "2i", 0.402, 0.7844, 0.5829], ["C", "2i", 0.4181, 0.5599, 0.8124], ["H", "2i", 0.0197, 0.1846, 0.4678], ["H", "2i", 0.0475, 0.3242, 0.9635], ["H", "2i", 0.0242, 0.4532, 0.6009], ["H", "2i", 0.0913, 0.8007, 0.2656], ["H", "2i", 0.1015, 0.9516, 0.9053], ["H", "2i", 0.313, 0.1079, 0.3453], ["H", "2i", 0.3254, 0.1787, 0.0972], ["H", "2i", 0.3236, 0.5507, 1.0106], ["H", "2i", 0.3337, 0.8392, 0.4865], ["H", "2i", 0.3904, 0.5595, 0.4227], ["H", "2i", 0.4125, 0.9564, 0.9364], ["H", "2i", 0.3798, 0.8873, 0.6298], ["H", "2i", 0.4533, 0.2647, 0.4343], ["H", "2i", 0.4664, 0.7905, 0.2041], ["O", "2i", 0.2803, 0.5661, 0.4819], ["O", "2i", 0.4192, 0.5068, 0.1729], ["N", "2i", 0.2916, 0.5827, 0.9107], ["N", "2i", 0.3597, 0.493, 0.6131]], "relaxed_in": "r²SCAN+rVV10", "before_relaxation": {"source": "a measured one from the Crystallography Open Database", "space_group": "P-1", "cell": {"a": 7.891, "b": 8.626, "c": 10.666, "alpha": 71.25, "beta": 83.35, "gamma": 74.83}, "sites": [["C", "2i", 0.0076, 0.2107, 0.3547], ["C", "2i", 0.0321, 0.2928, 0.076], ["C", "2i", 0.0544, 0.215, 0.7421], ["C", "2i", 0.1175, 0.3553, 0.6722], ["C", "2i", 0.1262, 0.6634, 0.8557], ["C", "2i", 0.1403, 0.7, 0.7191], ["C", "2i", 0.1585, 0.0804, 0.8281], ["C", "2i", 0.1653, 0.1687, 0.2874], ["C", "2i", 0.1777, 0.2073, 0.1523], ["C", "2i", 0.2885, 0.3578, 0.6888], ["C", "2i", 0.3286, 0.6375, 0.6781], ["C", "2i", 0.33, 0.0801, 0.8446], ["C", "2i", 0.3956, 0.2192, 0.7747], ["C", "2i", 0.4145, 0.778, 0.5941], ["C", "2i", 0.4174, 0.5567, 0.8152], ["H", "2i", 0.001, 0.1799, 0.4468], ["H", "2i", 0.0392, 0.3198, 0.9841], ["H", "2i", 0.0455, 0.4475, 0.6143], ["H", "2i", 0.0597, 0.7874, 0.2698], ["H", "2i", 0.1139, 0.988, 0.8763], ["H", "2i", 0.2661, 0.1123, 0.3356], ["H", "2i", 0.2858, 0.1756, 0.1111], ["H", "2i", 0.3153, 0.5493, 0.9929], ["H", "2i", 0.3503, 0.8386, 0.5148], ["H", "2i", 0.3875, 0.556, 0.451], ["H", "2i", 0.401, 0.9869, 0.9022], ["H", "2i", 0.4137, 0.8536, 0.6435], ["H", "2i", 0.4665, 0.2699, 0.4289], ["H", "2i", 0.4892, 0.7804, 0.2147], ["O", "2i", 0.2818, 0.5763, 0.4873], ["O", "2i", 0.4238, 0.5086, 0.1692], ["N", "2i", 0.2947, 0.5803, 0.9099], ["N", "2i", 0.3642, 0.4993, 0.6152]]}}, "measured": ["Measured at an unlisted temperature: a = 7.891 Å, b = 8.626 Å, c = 10.666 Å, α = 71.25°, β = 83.35° and γ = 74.83° (Organic & biomolecular chemistry, 2012; COD 7152153). The relaxed volume is 7.9% smaller. In the measured cell, the relaxed fractional coordinates put every atom but H within 0.21 Å of its measured place, and every H within 0.39 Å. A measured place of H is often rough, above all where it was found with X-rays, which hardly see H and put it too near the atom that it is bonded to."], "notes_on_the_results": {"notes": ["DFT reaches this structure both by itself and after a learned potential has taken the relaxation's first steps. No distortion of lower symmetry was looked for, except any that an order of spins or orbitals brings, so the crystal may be unstable against one.", "Its volume ends 8% smaller than in the measured structure from which it began. The calculation leaves out thermal and zero-point expansion.", "The strongest bonds, judged by their lengths, form separate C₁₅H₁₄O₂N₂ groups, and the shortest contact between those is H–O at 1.81 Å. Between atoms other than H it is O–N at 2.80 Å.", "No moments survive from a start with parallel spins.", "The band gap is indirect, from the zone-boundary point k = (0.5, 0, 0) to Γ. The least direct gap lies at Γ. Here k is in the reciprocal axes of the conventional cell."]}, "run_times": {"relaxation_and_ground_state": ["The learned potential PET-MAD, first guess at the structure, which DFT may not use (66 atoms): 64 s on 4 vCPUs (AMD EPYC).", "r²SCAN+rVV10 single point, 2 runs (66 atoms, 18 k-points, spin-polarised): 16 to 17 s each on 16 vCPUs (AMD EPYC).", "r²SCAN+rVV10 relaxation, 3 runs (66 atoms): from 22 s (75 k-points, 2 steps) to 76 s (12 k-points, 15 steps) on 16 vCPUs, summing to 2.1 min.", "r²SCAN+rVV10 single point with band energies, 3 runs (66 atoms, 18 k-points): from 10 s (bands at 15 k-points) to 25 s (bands at 94 k-points) on 16 vCPUs (AMD EPYC), summing to 48 s.", "Together these used 60 vCPU-minutes."]}}